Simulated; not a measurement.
{"material": "amorphous Zr₂Al₂O₇", "defect": "Sn in place of Al", "method": "These results are calculated by density functional theory, in the hybrid HSE06 unless a key names another functional. The film is modelled by 6 periodic cells, with no surface, which were chosen from 8 for a low energy and a wide gap. First the learned potential PET-MAD-S 1.6 quenched them from the melt at about 60 K/ps, with springs to keep hot anions from pairing. r²SCAN then aged each by keeping whichever of over 100 local disturbances lowered it, and r²SCAN+rVV10 relaxed it to zero stress. Plain r²SCAN then relaxed its atoms once more. Each site is a random Al atom of a cell. The film only relaxes about the defect, and isn't melted or annealed with it, so an impurity that was there during growth may be bonded otherwise. Our plane-wave PAW DFT code relaxed each charge at fixed volume and spin, first in r²SCAN (500 eV) from distorted starts and from the neighbouring charges' structures, and then in HSE06 (450 eV) from the best of those, at Γ. Spin–orbit coupling and zero-point motion are left out. Charged cells have Kumagai and Oba's correction, and vertical levels that of Gake et al., both in our own code, with the film's dielectric constants from perturbation theory in r²SCAN, at Γ in one to three of its cells.", "known_error": "In our tests, mostly on vacancies, H and main-group guests in oxides and nitrides, a site's thermodynamic level in HSE06 moved by 0.05 eV in VASP at the same structures (root mean square), by 0.2 in a cell four times as large, and by 0.2 with 60% more starts, which moved a mean of six sites by 0.1. Most hardly moved, and a few by 1 eV or more. Those starts moved HSE06's vertical levels by 0.4 eV, and formation energies in both HSE06 and r²SCAN by 0.2, apart from two sites in Si₃N₄. Where we compared them, HSE06's gaps of such cells lay from about 1.5 eV under measured ones (SiO₂ and AlN) to about 1 over (Nb₂O₅), so whether a level near an edge is in a real film's gap isn't settled.", "check_against_measurements": "In HSE06, eleven vertical levels in amorphous oxides were 0.9 eV from measured absorption, photoemission and detrapping energies (root mean square), which misses our bar of 0.6, though an absorption also has the attraction that these leave out. The error in a change was 1.2 eV, against 2.1 for predicting none. HSE06's thermodynamic levels in two silicate glasses failed against redox potentials in melts: under 80% of pairs were in order, and changes were worse than predicting none. A melt compensates each charge and these cells don't, and the errors follow the defect's charge, by about 1 eV for each unit.", "definitions": "A level is the Fermi level at which two relaxed charges are equal in energy, whatever barrier lies between them. A vertical level keeps the atoms of its first charge, and has no attraction between electron and hole. Each method's edges are its own highest filled and lowest empty levels of the same cell with nothing added. They can be tail states, and they and the film's own traps can lie on the miscoordinated atoms that a fast quench leaves. U is the level at which a charge gains an electron less that at which it loses one. It is given only at sites where every carrier is on or beside the defect, and the spin on the Sn changes in both steps with no bond between anions made or broken, so its mean needn't be the difference of the mean levels. A carrier counts as spread if under about half of it lies in a sphere of 15 atoms' volume. So small a cell can't hold a shallow, hydrogen-like state. A state with no unpaired electron is spin-restricted. Each method has its own state of each charge, which is the lowest that it found, except that one with a spread carrier has to be 0.7 eV lower to count, and one with a carrier trapped elsewhere 0.5 eV. Charges that weren't tried can be lower, as the film itself can trap further carriers. A bond is any contact within 0.45 Å of the covalent radii's sum that no third atom bridges at over 80°. Formation energies have the Fermi level at the method's own valence edge, and exchange atoms with grey Sn and fcc Al. They leave out what the glass itself gained, where undoing the defect shows a gain. If the Sn held all the change, its formal valence would be the charge plus 3. An atom's spin or share is that in its Voronoi cell.", "charges_tried": ["+1", "0", "−1"], "site": "1 of 6", "place_angstrom": [3.92, 2.64, 0.07], "bonds_of_the_Al_that_was_there_in_r2scan": "O at 1.75, O at 1.77, O at 1.78, O at 1.78 Å", "the_host_cells_atoms_by_number_of_bonds_in_r2scan": {"Al": {"4": 6, "5": 12, "6": 2}, "O": {"3": 49, "4": 20, "5": 1}, "Zr": {"5": 1, "6": 5, "7": 11, "8": 3}}, "structure_before_relaxing_made_from_the_r2scan_host": {"lattice_angstrom": [[10.687, 0.014, -0.02], [0.013, 10.925, -0.003], [-0.019, -0.003, 10.468]], "positions_angstrom": {"Al1": [6.76, 8.61, 7.38], "Al2": [6.93, 5.65, 7.02], "Al3": [1.57, 10.05, 5.78], "Al4": [-0.47, 3.11, 3.59], "Al5": [4.49, 10.68, 9.73], "Al6": [6.2, 10.56, 2.06], "Al7": [4.22, 9.47, 6.69], "Al8": [9.28, 9.75, 7.52], "Al9": [1.66, 5.19, 5.63], "Al10": [7.29, 9.53, 4.71], "Al11": [7.59, 9.87, 10.31], "Al12": [4.49, 6.7, 8.56], "Al13": [7.41, 6.09, 4.16], "Al14": [9.52, 4.32, 1.08], "Al15": [1.07, 5.98, 2.55], "Al16": [9.47, 0.79, 5.26], "Al17": [6.32, 3.26, 4.87], "Al18": [4.49, 6.58, 5.16], "Al19": [0.92, 8.93, 2.6], "O20": [3.4, 10.61, 5.44], "O21": [5.0, 8.1, 7.64], "O22": [8.96, 2.8, 2.08], "O23": [4.42, 8.3, 1.84], "O24": [9.03, 2.48, 4.87], "O25": [7.28, 6.44, 2.33], "O26": [1.85, 5.67, 0.85], "O27": [8.64, 0.37, 6.73], "O28": [8.76, 5.89, 5.44], "O29": [1.59, 9.46, 4.12], "O30": [7.3, 7.07, 8.02], "O31": [1.84, 4.18, 7.26], "O32": [-0.1, 4.56, 2.58], "O33": [3.35, 9.39, 9.82], "O34": [4.6, 3.74, 5.22], "O35": [5.9, 10.43, 0.28], "O36": [7.5, 9.87, 8.48], "O37": [0.56, 0.66, 5.73], "O38": [7.86, 1.96, 8.69], "O39": [0.34, 3.85, 5.24], "O40": [8.67, 10.65, 4.12], "O41": [4.57, 6.05, 3.49], "O42": [3.37, 0.95, -0.08], "O43": [6.15, 1.55, 5.48], "O44": [7.76, 4.23, 10.83], "O45": [3.23, 2.04, 6.56], "O46": [9.56, 6.17, 0.76], "O47": [4.72, 6.81, 10.28], "O48": [3.39, 5.73, 6.22], "O49": [5.83, 9.82, 3.61], "O50": [10.38, 10.58, 8.75], "O51": [10.85, 1.46, 3.15], "O52": [6.22, 6.38, 5.51], "O53": [2.86, 2.98, 1.46], "O54": [1.32, 1.43, 8.67], "O55": [3.83, 11.28, 2.9], "O56": [-0.14, 3.57, 10.28], "O57": [8.04, 7.96, 3.96], "O58": [2.02, 7.59, 2.29], "O59": [8.65, 0.41, 0.11], "O60": [5.28, 2.63, 3.27], "O61": [5.44, 5.22, 8.05], "O62": [10.5, 7.3, 3.24], "O63": [6.11, 9.84, 6.15], "O64": [4.06, 8.25, 5.14], "O65": [10.73, 9.19, 6.3], "O66": [0.7, 6.62, 6.08], "O67": [2.1, 5.26, 3.86], "O68": [5.67, 2.58, 10.62], "O69": [5.45, 2.52, 7.94], "O70": [8.13, 8.13, -0.07], "O71": [1.08, 8.46, 9.91], "O72": [8.28, 4.87, 8.16], "O73": [7.13, 3.94, 6.31], "O74": [0.46, 0.96, 0.63], "O75": [10.11, 9.51, 1.95], "O76": [4.85, 10.79, 8.02], "O77": [7.09, 1.13, 2.26], "O78": [2.7, 6.63, 8.82], "O79": [5.02, 4.55, 1.55], "O80": [10.09, 2.78, 7.62], "O81": [0.17, 5.92, 8.7], "O82": [8.25, 8.75, 6.21], "O83": [7.69, 9.65, 1.75], "O84": [3.33, 3.76, 9.31], "O85": [1.99, 10.05, 1.59], "O86": [2.6, 2.41, 3.89], "O87": [2.4, 9.23, 7.21], "O88": [7.17, 4.32, 3.7], "O89": [9.74, 8.08, 8.17], "Zr90": [3.94, 3.85, 7.23], "Zr91": [2.01, 1.23, 2.18], "Zr92": [6.78, 3.53, 9.09], "Zr93": [1.47, 4.69, 9.6], "Zr94": [6.59, 0.8, 7.35], "Zr95": [9.14, 0.49, 2.08], "Zr96": [9.2, 3.98, 6.33], "Zr97": [3.71, 4.08, 3.12], "Zr98": [3.67, 9.29, 3.45], "Zr99": [9.92, 1.6, 9.38], "Zr100": [9.8, 7.68, 5.22], "Zr101": [2.82, 7.72, 0.36], "Zr102": [8.96, 6.59, 9.25], "Zr103": [1.26, 2.2, 6.86], "Zr104": [5.43, 6.49, 1.69], "Zr105": [4.16, 1.43, 4.74], "Zr106": [1.51, 10.52, 9.91], "Zr107": [8.81, 7.86, 1.89], "Zr108": [6.8, 3.1, 1.9], "Zr109": [1.06, 7.73, 7.9], "Sn110": [3.92, 2.64, 0.07]}}, "gap_in_hse06_ev": 5.54, "gap_in_r2scan_ev": 4.32, "levels": [{"charges": "+1/0", "above_valence_edge_in_hse06_ev": 4.3, "below_conduction_edge_in_hse06_ev": 1.24, "above_valence_edge_in_r2scan_ev": 3.44}, {"charges": "0/−1", "above_valence_edge_in_hse06_ev": 3.25, "below_conduction_edge_in_hse06_ev": 2.29, "above_valence_edge_in_r2scan_ev": 2.53}, {"charges": "+1/−1", "above_valence_edge_in_hse06_ev": 3.78, "below_conduction_edge_in_hse06_ev": 1.76, "above_valence_edge_in_r2scan_ev": 2.99}], "vertical_levels": [{"from_charge": "0", "to_charge": "+1", "above_valence_edge_in_hse06_ev": 2.39, "below_conduction_edge_in_hse06_ev": 3.16}, {"from_charge": "0", "to_charge": "−1", "above_valence_edge_in_hse06_ev": 4.81, "below_conduction_edge_in_hse06_ev": 0.74}, {"from_charge": "−1", "to_charge": "0", "above_valence_edge_in_hse06_ev": 1.76, "below_conduction_edge_in_hse06_ev": 3.78}], "u_by_charge_in_hse06_ev": {"0": -1.05}, "states_in_hse06": [{"charge": "+1", "unpaired_electrons": 0, "lowest_of_the_charges_tried_at_fermi_levels": "below 3.78 eV", "formation_energy_in_r2scan_ev": 2.79, "correction_included_in_hse06_ev": 0.3, "bonds_of_the_added_Sn": "O at 1.93, O at 1.94, O at 1.97, O at 1.99, O at 2.20 Å", "other_minima": [{"uncorrected_energy_over_this_in_hse06_ev": 0.08, "unpaired_electrons": 0}], "unpaired_electrons_tried_in_either_method": [0], "starts": {"HSE06": 2, "r²SCAN": 8}, "largest_force_ev_per_angstrom": 0.016, "relaxed_positions_of_atoms_that_moved_over_0.15_angstrom": {"O53": [2.64, 2.95, 1.6], "O68": [5.91, 2.48, 10.64], "O79": [4.81, 4.43, 1.45], "O84": [3.28, 3.9, 9.26], "Zr91": [1.93, 1.16, 2.3], "Sn110": [4.02, 2.8, 0.2]}}, {"charge": "0", "unpaired_electrons": 1, "carriers": "on or beside the defect", "formation_energy_in_r2scan_ev": 6.23, "bonds_of_the_added_Sn": "O at 2.02, O at 2.05, O at 2.09, O at 2.12 Å", "atoms_with_most_spin": [{"atom": "Sn110", "spin": 0.38}, {"atom": "O84", "spin": 0.16, "from_the_added_atom_angstrom": 2.1, "bonds": "Zr at 2.02, Sn at 2.12, Zr at 2.18, Zr at 2.76 Å"}, {"atom": "O68", "spin": 0.15, "from_the_added_atom_angstrom": 2.1, "bonds": "Zr at 2.02, Sn at 2.09, Zr at 2.14 Å"}], "unpaired_electrons_tried_in_either_method": [1], "starts": {"HSE06": 2, "r²SCAN": 12}, "largest_force_ev_per_angstrom": 0.046, "relaxed_positions_of_atoms_that_moved_over_0.15_angstrom": {"Al4": [-0.61, 3.14, 3.54], "Al9": [1.33, 5.14, 5.36], "Al12": [4.4, 6.63, 8.37], "O31": [2.03, 4.1, 6.55], "O38": [7.95, 2.06, 8.55], "O39": [-0.02, 4.07, 5.02], "O45": [3.41, 1.96, 6.58], "O48": [3.82, 5.96, 6.67], "O54": [1.34, 1.28, 8.71], "O61": [5.56, 5.14, 8.19], "O68": [6.0, 2.38, 10.67], "O80": [10.31, 2.87, 7.59], "O84": [2.76, 3.66, 8.86], "Zr90": [4.06, 3.89, 7.13], "Zr93": [1.28, 4.78, 9.65], "Zr103": [1.46, 2.15, 6.96], "Sn110": [3.99, 2.81, -0.08]}}, {"charge": "−1", "unpaired_electrons": 0, "carriers": "on or beside the defect", "lowest_of_the_charges_tried_at_fermi_levels": "above 3.78 eV", "formation_energy_in_r2scan_ev": 8.76, "correction_included_in_hse06_ev": -0.06, "bonds_of_the_added_Sn": "O at 2.09, O at 2.11, O at 2.14 Å", "unpaired_electrons_tried_in_either_method": [0, 2], "starts": {"HSE06": 2, "r²SCAN": 19}, "largest_force_ev_per_angstrom": 0.022, "relaxed_positions_of_atoms_that_moved_over_0.15_angstrom": {"Al4": [-0.62, 3.11, 3.48], "Al9": [1.28, 5.18, 5.19], "Al12": [4.43, 6.63, 8.38], "Al15": [0.88, 5.95, 2.33], "Al19": [0.98, 9.09, 2.52], "O23": [4.16, 8.11, 1.92], "O25": [7.18, 6.54, 2.31], "O28": [8.65, 5.93, 5.66], "O31": [2.12, 4.03, 6.12], "O32": [-0.08, 4.42, 2.35], "O38": [7.94, 2.04, 8.57], "O39": [-0.13, 4.18, 4.89], "O45": [3.42, 1.92, 6.59], "O48": [3.8, 5.95, 6.69], "O53": [2.74, 3.04, 1.54], "O54": [1.3, 1.21, 8.61], "O56": [-0.33, 3.51, 10.18], "O58": [1.55, 7.59, 1.95], "O61": [5.58, 5.15, 8.16], "O62": [10.26, 7.02, 3.32], "O67": [2.03, 5.36, 3.63], "O68": [5.98, 2.38, 10.66], "O80": [10.28, 2.85, 7.51], "O84": [2.32, 3.62, 8.44], "O89": [9.77, 8.02, 8.01], "Zr93": [1.22, 4.7, 9.64], "Zr103": [1.47, 2.22, 6.91], "Sn110": [3.98, 2.98, -0.15]}}]}